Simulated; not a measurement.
{"formula": "Ti4RuIr3", "space_group": "Fmmm", "property": "optical response and colour of a metal", "method": {"name": "r²SCAN", "program": "dft", "known_error": "In our tests on 21 metals, its reflectance near 633 nm missed the measured one by 4 percentage points in the median, but by 19 to 28 in copper, TiN and AuAl₂, and in an earlier test by 38 in VN."}, "notes": ["The spectrum is that of independent particles, without local fields or spin–orbit coupling. The free electrons' damping isn't calculated, but taken as 0.1 eV. The transitions between bands are smeared by 0.1 eV, and their lifetimes, which would smooth peaks and dips, are left out.", "A reflectance is a flat surface's at normal incidence, and the colour is that of its mirror reflection in daylight. They and ε are means over polarisations. The film is free-standing and has that mean ε, and the sunlight is AM1.5G. The sphere is far smaller than the wavelength, and a value for a range is a mean over photon energy. The dip is the lowest clear local minimum from 390 to 750 nm, and its place is only rough.", "The lowest plasmon is taken as the first energy at which ε₁ rises through zero with an ε₂ under 2, or under 5 if that zero is sharp. The strongest peak of energy loss can lie far higher. Over 8 eV ε₁ often grazes zero, so the plasmon can be many eV wide, and another zero could have counted. Its energy hasn't been tested against measurement."], "structure": {"cell": {"a": 5.95, "b": 6.672, "c": 11.907}, "sites": [["Ti", "16j", 0.25, 0.25, 0.1241], ["Ru", "4a", 0, 0, 0], ["Ir", "4b", 0, 0, 0.5], ["Ir", "8i", 0, 0, 0.2506]], "relaxed_in": "r²SCAN", "starting_structure": "a calculated one from the Alexandria database"}, "values": {"unscreened_plasma_energy_of_free_electrons_eV": 5.51, "least_unscreened_plasma_energy_over_polarisations_eV": 4.57, "polarisation_of_plasmon_and_onset": "along b", "lowest_plasmon_eV": 11.74, "interband_onset_eV": null, "reflectance_percent": {"450 nm": 56, "550 nm": 54, "633 nm": 50, "650 nm": 50}, "permittivity_at_633_nm": {"ε1": 17, "ε2": 23}, "dip_in_reflectance": {"wavelength_nm": 640, "reflectance_percent": 50}, "interband_ε2": {"0.5 eV": 14, "0.75 eV": 15, "1 eV": 18, "1.25 eV": 22, "1.5 eV": 20, "2 eV": 24, "3 eV": 27, "5 eV": 15}, "colour_CIELAB": {"L*": 78, "a*": -2, "b*": -3, "C*": 3}, "sunlight_absorbed_by_an_opaque_piece_percent": 43, "daylight_through_a_10_nm_film_percent": 14, "width_of_hyperbolic_range_eV": 0.0, "absorption_of_a_small_sphere_in_water_um2_per_um3": {"400 to 700 nm": 7.9, "700 to 1350 nm": 5.1}, "mean_interband_ε2_from_800_to_2500_nm": 18}, "ground_state": {"method": "r²SCAN", "program": "dft", "energy_above_hull_meV_per_atom": 46, "magnetic_order": "none"}, "notes_on_the_results": {"notes": ["The free electrons' plasma energy is 5.51 eV (4.8 along a, 6.8 along b and 4.6 along c). The plasmon is given for light polarised along b, where the crystal conducts best. That polarisation's ε₁ first rises through zero at 1.78 eV, but with an ε₂ of 13 that is too damped to count as a plasmon. The lowest zero that is sharp, or has little loss, is the plasmon at 11.74 eV.", "Up to 8 eV, the mean ε₂ of the transitions between bands has a local peak of 30 at 2.3 eV. For light polarised along b, the ε₂ of the transitions between bands is already over 1 at 0.3 eV, the lowest energy that is looked at, so no onset is given. A clear window, in which it stays under 1 just above the plasmon, is looked for only where the plasmon lies under 5 eV.", "At 633 nm, by axis, ε is 22 + 29i along a, 4.3 + 11i along b and 23 + 29i along c. Depending on the polarisation, it reflects 55% along a, 38% along b and 55% along c, a contrast of 17 points.", "Between 0.5 and 5 eV, a small sphere of it in water absorbs with its most prominent peak at 1.78 eV, where its cross-section for each volume is 7.3 μm² per μm³ and ε is 0.07 + 13i for the polarisation that absorbs most. By 5 eV that cross-section has risen further, to 33. The sphere's plasmon needs ε₁ near −3.5 and a small ε₂.", "From 0.83 eV to 1.77 eV, ε₁ is negative for one polarisation and positive for another, and that is the widest of several such stretches. But to count as hyperbolic it has to be larger in size than ε₂ in both, and no such range is 0.05 eV wide. Within that stretch it comes nearest at 1.07 eV, where ε is 12 + 26i along a, −20 + 14i along b and 13 + 26i along c."]}, "run_times": {"this_property": ["r²SCAN single point with independent-particle optics (8 atoms, 512 k-points, 137 bands, k·p interpolation between the k-points): 2.8 min on 4 vCPUs (AMD EPYC)."]}}